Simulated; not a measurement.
{"formula": "VNi3Ir", "space_group": "Cm", "property": "plasma frequency and Fermi velocity", "method": {"name": "r²SCAN", "program": "The DFT code and BoltzTraP2 26.3.1", "known_error": "In our tests on 28 metals, its plasma frequencies missed the measured ones by 13% in the median and were mostly too high, most of all in the magnets Fe and FeSn, at 1.7 and 2.6 times the measured."}, "notes": ["BoltzTraP2 interpolated the bands from 922 irreducible k-points. The sums over the Fermi surface are at 300 K, without spin–orbit coupling. The plasma frequency is Drude's, unscreened. All electrons are taken to have one mean free path λ, which isn't calculated. Correlations that make electrons heavier are left out.", "These are the figures of the magnetic order that is given, and can change much with that order.", "The remaining notes are on the crystal's structure and ground state.", "r²SCAN can give a metal moments that are too large, or that the real one lacks, and can choose the wrong order."], "structure": {"cell": {"a": 8.013, "b": 3.59, "c": 5.657, "beta": 133.85}, "sites": [["V", "2a", 0, 0, 0], ["Ni", "2a", 0.1911, 0, 0.5831], ["Ni", "2a", 0.4017, 0, 0.208], ["Ni", "2a", 0.7966, 0, 0.4], ["Ir", "2a", 0.5979, 0, 0.8036]], "relaxed_in": "r²SCAN", "starting_structure": "a calculated one from the Alexandria database"}, "values": {"plasma_frequency_eV": 3.2, "rms_fermi_velocity_1e5_m_per_s": 2.08, "resistivity_times_mean_free_path_1e-16_ohm_m2": 11.9, "lowest_plasma_frequency_eV": 2.99, "highest_plasma_frequency_eV": 3.33, "resistivity_times_mean_free_path_along_best_axis_1e-16_ohm_m2": 10.7, "resistivity_times_mean_free_path_along_worst_axis_1e-16_ohm_m2": 13.6, "spin_polarisation_of_current_percent": 17}, "ground_state": {"method": "r²SCAN", "program": "dft", "energy_above_hull_meV_per_atom": 56, "magnetic_order": "ferromagnetic"}, "notes_on_the_results": {"notes": ["The plasma frequency is 3.33 eV along b, 3.26 at 19° from c and 2.99 at 19° from the normal to the bc plane, with a root mean square of 3.20.", "The resistivity times λ is 10.7 × 10⁻¹⁶ Ω m² along b, 11.6 at 6° from [10−1] and 13.6 at 20° from [101], with a harmonic mean of 11.9.", "The mean plasma frequency is 2.45 eV for the majority spin and 2.06 eV for the minority spin, which add in squares. In these sums the two spins have 0.25 and 0.81 states per eV and atom, with root-mean-square velocities of 3.25 and 1.54 × 10⁵ m/s. With one relaxation time, the current's spin polarisation is 17%, in favour of the majority spin."]}, "run_times": {"this_property": ["r²SCAN single point with band energies, 4 runs (5 atoms, 1,568 k-points, spin-polarised): from 28 s (bands at 320 k-points) to 40 s (bands at 461 k-points) on 16 vCPUs (AMD EPYC), summing to 2.2 min.", "BoltzTraP2, band interpolation and Boltzmann transport, 2 runs (5 atoms, 10 bands): 6 s (328 irreducible k-points) and 8 s (922 irreducible k-points) on 4 vCPUs (AMD EPYC).", "Together these used 37 vCPU-minutes."]}}